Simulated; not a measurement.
{"formula": "VW4Mo2", "space_group": "P-1", "property": "electric field gradients and quadrupole couplings", "method": {"name": "r²SCAN", "program": "dft", "known_error": "In our tests on 74 crystals, 83 quadrupole couplings of various elements lay typically 10% from the measured ones, and within 25% four times in five, though small ones can be far off."}, "notes": ["The gradients are for atoms at rest. Vzz is the tensor's principal value of largest size. A coupling is the size of eQVzz/h, for the isotope's tabulated quadrupole moment Q (Stone, IAEA, INDC(NDS)-0833, 2021). A site's number counts its element's sites in the structure's order.", "Spin–orbit coupling is left out, which can move the gradients at and beside W. In our tests it moved some heavy elements' by next to nothing, and Bi's in Bi₂Se₃ by over half.", "We haven't compared a gradient at W1 and W2 with measurement, so the known error doesn't cover it."], "caution": "Some of these results are doubtful; see the notes after them.", "structure": {"cell": {"a": 2.725, "b": 6.831, "c": 6.834, "alpha": 118.24, "beta": 97.66, "gamma": 97.63}, "sites": [["V", "1a", 0, 0, 0], ["W", "2i", 0.1455, 0.858, 0.5747], ["W", "2i", 0.4321, 0.5745, 0.7168], ["Mo", "2i", 0.2839, 0.717, 0.1421]], "relaxed_in": "r²SCAN", "starting_structure": "a calculated one from the Alexandria database"}, "values": {"sites": {"V": {"Vzz_1e21_V_per_m2": 0.95, "asymmetry": 0.71, "Vzz_axis": "at 47° to its shortest bond (to Mo)", "isotope": "51V", "quadrupole_coupling_size_MHz": 1.19, "highest_NQR_line_MHz": 0.242}, "W1": {"Vzz_1e21_V_per_m2": 3.68, "asymmetry": 0.65}, "W2": {"Vzz_1e21_V_per_m2": -2.23, "asymmetry": 0.72}, "Mo": {"Vzz_1e21_V_per_m2": -1.0, "asymmetry": 0.41, "isotope": "95Mo", "quadrupole_coupling_size_MHz": 0.533, "highest_NQR_line_MHz": 0.155}}}, "ground_state": {"method": "r²SCAN", "program": "dft", "energy_above_hull_meV_per_atom": 14, "magnetic_order": "none"}, "notes_on_the_results": {"notes": ["By Löwdin's projections, V's d orbitals hold 3.90 electrons, and dxy + dx²−y² − (dxz + dyz)/2 − dz² is +0.02, with z along the axis of Vzz. These counts move charge from anions to cations, so they compare only between sites with like neighbours, and to about 0.03 electron. A positive imbalance makes Vzz more positive, but uneven p orbitals, which aren't counted, often outweigh it.", "At W1, W2 and Mo, a coarser mesh of k-points may change the gradient by up to a quarter, or by 0.04 × 10²¹ V/m² where it is small."]}, "run_times": {"this_property": ["r²SCAN single point with electric field gradients, 2 runs (7 atoms): 29 s (2,016 k-points) and 47 s (4,320 k-points) on 16 vCPUs (AMD EPYC).", "r²SCAN single point (7 atoms, 882 k-points): 19 s on 16 vCPUs (AMD EPYC).", "Together these used 25 vCPU-minutes."]}}